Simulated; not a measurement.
{"formula": "Y2Bi2O7", "space_group": "P2_1", "property": "surface energy and band edges", "of": {"face": "(0 0 1)", "terminations": ["O, with Bi at 0.19 Å, O at 0.47 Å and O at 0.71 Å beneath it as cut", "O, with Bi at 0.09 Å beneath it as cut"]}, "method": {"name": "r²SCAN on a slab, with HSE06 for the band edges that are marked so", "program": "dft", "known_error": "In our tests on ten faces, ionisation energies were on average 0.4 eV off in HSE06 and 0.8 in r²SCAN, and up to 1.1 and 1.7 too low (MgO), and seven faces' affinities 0.3 and 0.4 eV off on average, and up to 0.9 and 1.2; the surface energy is untested."}, "notes": ["The band edges are the crystal's own, and leave out the face's states in the gap, which either side may hold.", "The slab's two sides differ, so its energy and stress are their means, and any pair of numbers is in the order of the terminations.", "The slab is bare and stoichiometric. A learned potential (PET-OMat) chose its cut and starting positions, from which r²SCAN relaxed it, with its middle held. A reconstruction may have been missed.", "The remaining notes are on the crystal's structure and ground state.", "The gap in r²SCAN is typically 20 to 30% too narrow, by our tests."], "structure": {"cell": {"a": 8.407, "b": 5.556, "c": 13.847, "beta": 98.23}, "sites": [["Y", "2a", 0.1226, 0, 0.0432], ["Y", "2a", 0.2721, 0.4428, 0.8702], ["Y", "2a", 0.3116, 0.8717, 0.6494], ["Y", "2a", 0.3209, 0.4459, 0.4519], ["Bi", "2a", 0.0061, 0.931, 0.7918], ["Bi", "2a", 0.0081, 0.4243, 0.5993], ["Bi", "2a", 0.3529, 0.9379, 0.2923], ["Bi", "2a", 0.4294, 0.4512, 0.154], ["O", "2a", 0.0499, 0.2257, 0.9053], ["O", "2a", 0.1023, 0.7177, 0.9246], ["O", "2a", 0.1195, 0.7049, 0.522], ["O", "2a", 0.141, 0.6971, 0.33], ["O", "2a", 0.1439, 0.5886, 0.7219], ["O", "2a", 0.1635, 0.1692, 0.3759], ["O", "2a", 0.2127, 0.2267, 0.5837], ["O", "2a", 0.2118, 0.2551, 0.1756], ["O", "2a", 0.3096, 0.7795, 0.1411], ["O", "2a", 0.3329, 0.0815, 0.8129], ["O", "2a", 0.3792, 0.3149, 0.0172], ["O", "2a", 0.4404, 0.5465, 0.3123], ["O", "2a", 0.4527, 0.6426, 0.7853], ["O", "2a", 0.4648, 0.7017, 0.5518]], "relaxed_in": "r²SCAN", "starting_structure": "a calculated one from the Alexandria database", "slab": {"atoms": 88, "thickness_A": 27.4, "surface_cell": {"a": 5.56, "b": 8.41, "gamma": 90.0}}}, "values": {"mean_surface_energy_J_per_m2": 0.7, "ionisation_energy_eV": [5.51, 5.87], "electron_affinity_eV": [3.88, 4.25], "ionisation_energy_hse06_eV": [5.96, 6.33], "electron_affinity_hse06_eV": [3.59, 3.97], "empty_surface_states_below_conduction_bottom_eV": 0.27, "mean_tensile_surface_stress_averaged_over_directions_N_per_m": 2.3, "outer_atoms_move_out_from_slab_middle_A": [{"O": -0.11}, {"O": 0.15}]}, "ground_state": {"method": "r²SCAN", "program": "dft", "energy_above_hull_meV_per_atom": 76, "magnetic_order": "none"}, "notes_on_the_results": {"notes": ["Relaxing forms new Bi–O bonds of 2.15 Å in place of severed ones.", "The cut breaks 12.8 Bi–O (2.24 to 2.56 Å) and 6.4 Y–O (2.32 to 2.53 Å) bonds per nm², besides 2.1 Bi–O (2.93 Å) contacts, for the two new faces together.", "The values leave out spin–orbit coupling, which takes the crystal's gap from 1.63 to 1.65 eV, and can move both band edges."]}, "run_times": {"this_property": ["The learned potential PET-OMat, first guess at the structure, which DFT may not use (44 atoms): 24 s on 4 vCPUs (AMD EPYC).", "The learned potential PET-OMat, screening and relaxations of candidate slabs, 4 runs: from 3.3 min (at most 128 atoms, 1 face) to 9.8 min (at most 200 atoms, 7 faces) on 16 vCPUs (AMD EPYC), summing to 25 min.", "r²SCAN relaxation in a fixed cell, 6 runs (cell with vacuum): from 25 s (44 atoms, 6 k-points, 11 steps) to 5.7 min (132 atoms, 8 k-points, 9 steps) on 16 vCPUs, summing to 15 min.", "r²SCAN single point, 17 runs: from 16 s (88 atoms, 3 k-points, cell with vacuum) to 11 min (176 atoms, 35 k-points, cell with vacuum) on 16 vCPUs, summing to 32 min.", "r²SCAN single point with band energies, 4 runs: from 18 s (44 atoms, 18 k-points, bands at 1 k-point) to 6.3 min (132 atoms, 12 k-points, bands at 18 k-points, cell with vacuum) on 16 vCPUs (Intel Xeon), summing to 17 min.", "r²SCAN single point with band energies (44 atoms, 12 k-points, bands at 1 k-point): 38 s on 4 vCPUs (Intel Xeon).", "HSE06 single point with band energies (44 atoms, 18 k-points, bands at 4 k-points): 87 s on 32 vCPUs (Intel Xeon).", "HSE06 single point, 3 runs (cell with vacuum): from 61 s (44 atoms, 6 k-points) to 6.4 min (88 atoms, 3 k-points) on 16 vCPUs, summing to 9.2 min.", "Together these used 27 vCPU-hours.", "These runs were for 4 cuts of its faces together."]}}